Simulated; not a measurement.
{"kind": "the pinning of a ferroelectric domain wall by a point defect", "material": "AlN", "phase": "wurtzite (P6₃mc), whose non-polar parent has flat hexagonal layers. That phase is assumed, and needn't be the stable one, nor switch in practice", "condition": "on its own relaxed lattice", "wall": "180° wall on (21-30), an IDB* with a kink every 2½ cells, whose step moves those kinks", "defect": "Fe in place of Al, neutral", "site": "at (0.333, 0.667, 0) of the non-polar parent's cell", "method": "Plane-wave PAW DFT at 0 K, with no applied field and no zero-point energy, in our DFT code, whose builds are named with the runs below. The main method is r²SCAN+rVV10, on whose forces the structures were relaxed. The periodic cell has 216 sites and two walls, and is 27 Å long. Its vectors are held at the clean cell's, midway through a step. The defect repeats every 8.2 Å along the wall, one to 82 Å², and every energy is for that area. One wall was put at 8 places, 1.0 Å apart. At each, the defect began on its own site, wherever the switching had carried that, and its diffusion wasn't searched. Deep in a domain the defect lies 8.5 Å or more from either wall. Each time DFT relaxed it, the learned potential PET-MAD then relaxed 11 shaken copies, and DFT tried the lowest other forms that it found, and those from the wall's other places, if any. A wall's stated distance leaves out any slide or lean of under a fifth of a step. At its lowest place, the host's moves and any empty site count from a clean cell whose wall lies only about there, which can shift them by 0.1 Å or more. A climbing elastic band joins each place to the next. It began on the clean wall's path, and on another too where PET-MAD found a lower one from other orders of the moving rows. The values in r²SCAN, PBEsol, LDA and HSE06 are single points on the main method's structures, stretched to each one's own lattice, which tend to agree better than separate relaxations would. Our DFT code's energies are on a shifted 2×2×1 k-mesh, at a cutoff of 540 eV (510 in HSE06). Its search for lower electronic states was on for each of those points, and the defect's were spin-polarised.", "numerical_checks": "For 55 cases in AlN, GaN and ZnO, a cell of 1.5 or 2 times the area, with longer columns, changed 54 bindings by 0.012 eV on average (7% of their mean size, and 0.15 eV at most, though some under 0.04 eV rose by half or more), and one by 0.22 eV, or 46% (GaN's N vacancy with a charge of +3, which took another form in the wider cell). But the barrier through the defect, less the clean wall's, fell in 46 of the 47 that have one, on average by about 100% of its mean size, and in nine enough to change its sign. For three defects in PbTiO₃, at 2.25 times the area, those two changes were 27% and 87%. For six at HfO₂'s Pbca wall, at twice the area, they were 7% and 104%, and for a charged vacancy the second changed sign. At another of HfO₂'s (010) walls three bindings fell by 8 to 38%, most for a charged vacancy that had held the wall partway through a step. So barriers, and such bindings, hold only for the cell that is named. Other walls of fluorites, and the niobates, hadn't been compared so. In 16 cases VASP's bindings on the same structures differed by 4% on average. Three times as many shaken copies changed none of 15 defects in AlN, HfO₂ and PbTiO₃ by over 1 meV, but shakes can miss a lower form altogether. Only fluorites can have had such starts, and the method says if they did. ", "series": ["The 180° wall on (21-30), an IDB* with a kink every 2½ cells, whose step moves those kinks, in AlN, on its own relaxed lattice, with a defect at (0.333, 0.667, 0) of the non-polar parent's cell, in a supercell of 216 sites, changing the defect"], "lab_check": "No measured barrier or binding energy was found, nor any directly measured wall energy, so those are unchecked. The main method met five of six marks on walls' structure and gap, which were set beforehand. At GaN's (10-10) wall one domain's Ga layers lie 7.5 pm along c from the other's N layers, against a measured 8 ± 1 (7% less), and the wall expands by 4.7 pm, against 0 ± 4, which is the miss (1.7% of the planes' spacing; Labat et al., doi:10.1021/acsnano.5b03857). That plane is lower than (11-20), as is seen. The gap there is unchanged within 0.4%, where luminescence suggests a fall of 0.55% (arXiv:1607.04036). That met its mark only barely, so small changes of a gap shouldn't be trusted. In GaN with 31% Sc, the steps between facing columns are 2% larger for the metals, and 15% smaller for N, than those imaged in a film that its authors modelled at that share (arXiv:2312.08645).", "frame": "The wall lies in the xy plane, with the domain A above it and B below, and a step moves it upwards, so that B grows. From the non-polar parent, A's cations are shifted against its anions towards +x, and B's towards −x, and at a 90° wall both towards +z as well. A row is a line of atoms along x.", "meanings": "The binding energy is how far the lowest of the wall's places lies below the defect deep in the domain that it prefers. It's about zero or negative for a defect that repels the wall. The highest climb is the largest rise from any place to a later one as the wall passes, where steps beyond those calculated are taken to have the clean barrier.", "binding_energy_eV": {"r²SCAN+rVV10": 0.019, "r²SCAN": 0.018, "PBEsol": 0.029, "LDA": 0.029, "HSE06": 0.018}, "energy_deep_in_B_less_that_deep_in_A_eV": {"r²SCAN+rVV10": 0.0, "r²SCAN": 0.0, "PBEsol": 0.0, "LDA": 0.0, "HSE06": 0.0}, "clean_wall's_barrier_eV": {"r²SCAN+rVV10": 1.025, "r²SCAN": 1.027, "PBEsol": 0.94, "LDA": 0.977, "HSE06": 1.011}, "barrier_of_the_step_through_the_defect_upwards_and_downwards_eV": {"r²SCAN+rVV10": [0.944, 0.946], "r²SCAN": [0.948, 0.95], "PBEsol": [0.848, 0.851], "LDA": [0.882, 0.885], "HSE06": [0.939, 0.941]}, "highest_climb_to_pass_the_defect_upwards_and_downwards_eV": {"r²SCAN+rVV10": [1.118, 1.105], "r²SCAN": [1.12, 1.107], "PBEsol": [1.031, 1.005], "LDA": [1.069, 1.043], "HSE06": [1.09, 1.076]}, "agreement": "The methods agree on the sign of the defect's binding energy to the wall, and span 38% of the largest value. The methods agree on the sign of the barrier of the step through the defect, as the mean of its two directions, less the clean wall's, and span 24% of the largest value. The methods agree on the sign of the highest climb to pass the defect, in the harder direction, less the clean wall's barrier, and span 17% of the largest value.", "as_the_wall_passes": {"states": ["defect deep in A", "wall 3.4 Å below the defect", "top of band 1", "wall 2.4 Å below the defect", "top of band 2", "wall 1.4 Å below the defect", "top of band 3", "wall 0.3 Å below the defect", "top of band 4", "wall 0.7 Å above the defect", "top of band 5", "wall 1.7 Å above the defect", "top of band 6", "wall 2.7 Å above the defect", "top of band 7", "wall 3.7 Å above the defect", "defect deep in B"], "energies_eV": {"r²SCAN+rVV10": [0.0, -0.009, 1.048, 0.037, 1.023, -0.019, 1.017, 0.004, 0.948, 0.001, 1.1, 0.06, 1.096, 0.041, 1.062, -0.005, 0.0], "r²SCAN": [0.0, -0.009, 1.05, 0.037, 1.026, -0.018, 1.02, 0.005, 0.953, 0.003, 1.102, 0.06, 1.098, 0.041, 1.064, -0.005, 0.0], "PBEsol": [0.0, -0.007, 0.962, 0.033, 0.915, -0.029, 0.918, -0.012, 0.836, -0.015, 1.001, 0.051, 0.999, 0.036, 0.973, -0.003, 0.0], "LDA": [0.0, -0.007, 1.0, 0.034, 0.947, -0.029, 0.955, -0.012, 0.869, -0.015, 1.04, 0.052, 1.037, 0.038, 1.011, -0.004, 0.0], "HSE06": [0.0, -0.008, 1.03, 0.031, 1.009, -0.018, 1.003, 0.002, 0.94, -0.001, 1.072, 0.05, 1.072, 0.034, 1.042, -0.004, 0.0]}}, "in_r²SCAN+rVV10": {"clean_wall_energy_mJ_per_m2": 292, "single_domain": {"lattice_Å": {"a": 3.104, "c": 4.973}, "change_of_polarisation_as_the_wall_passes_by_Berry_phases_µC_per_cm2": 269.7}, "deep_in_A": {"Fe in place of Al": {"distances_to_the_nearest_counter_ions_Å": [1.95, 1.95, 1.95, 1.97, 3.07], "Bader_charge": 1.53, "moment_µB": 3.88}, "furthest_move_of_a_host_atom": "N, by 0.07 Å"}, "deep_in_B": {"Fe in place of Al": {"distances_to_the_nearest_counter_ions_Å": [1.95, 1.95, 1.95, 1.97, 3.07], "Bader_charge": 1.53, "moment_µB": 3.88}, "furthest_move_of_a_host_atom": "N, by 0.07 Å"}, "at_the_lowest_of_the_wall's_places": {"Fe in place of Al": {"distances_to_the_nearest_counter_ions_Å": [1.94, 1.94, 1.95, 2.01, 3.02], "Bader_charge": 1.52, "moment_µB": 3.87}, "furthest_move_of_a_host_atom": "N, by 0.08 Å"}}, "from_the_last_filled_level_to_the_first_empty_one_on_the_k-mesh_deep_in_A_deep_in_B_and_at_the_lowest_place_eV": {"r²SCAN+rVV10": [2.31, 2.31, 2.1], "HSE06": [3.99, 3.99, 3.74], "with_the_walls_and_no_defect": {"r²SCAN+rVV10": 5.59, "HSE06": 6.35}}, "structure_in_r²SCAN+rVV10": {"about": "The atoms within 3.9 Å of the defect at the lowest of the wall's places, in Å from it.", "atoms": ["Fe 0.000 0.000 0.000", "N -0.571 1.822 0.320", "N -0.570 -1.231 1.384", "N -0.049 -0.612 -1.848", "N 2.009 -0.007 -0.024", "Al 1.856 -0.610 -1.798", "N -3.021 0.002 -0.002", "Al -2.450 1.755 0.302", "Al -2.454 -1.184 1.329", "Al 0.047 2.345 2.017", "Al 2.534 -1.187 1.326", "Al 0.046 -0.598 3.039", "Al 2.537 1.755 0.298", "Al 0.047 -2.953 0.987", "Al 0.035 2.951 -1.034", "Al -0.640 -2.337 -2.140", "Al -0.654 0.593 -3.132", "N -0.546 1.162 3.359", "N -0.535 -3.530 -0.694", "N 1.943 2.338 1.999", "N 1.942 -0.598 3.020", "Al -3.122 -0.604 -1.784", "N -0.069 2.334 -2.809", "N 1.938 -2.941 0.987", "N 1.949 2.928 -1.034"]}, "run_times": ["r²SCAN+rVV10 relaxation of the unit cell in our DFT code, with starts or steps proposed by the learned potential PET-MAD, and its Berry phases (4 atoms): 26 s on 8 vCPUs (AMD EPYC).", "r²SCAN+rVV10 relaxations and elastic bands of a clean wall in our DFT code, with starts or steps proposed by the learned potential PET-MAD (108 atoms): 710 s on 8 vCPUs (AMD EPYC).", "r²SCAN+rVV10 single points in our DFT code, with a search for lower electronic states (108 atoms): 142 s on 8 vCPUs (AMD EPYC).", "r²SCAN+rVV10 relaxations and elastic bands of the clean wall in the defect's cell, in our DFT code, with starts or steps proposed by the learned potential PET-MAD (216 atoms): 1,428 s on 32 vCPUs (AMD EPYC).", "r²SCAN+rVV10 relaxations of the defect with the wall at one place, in our DFT code, with starts or steps proposed by the learned potential PET-MAD, 10 runs (216 atoms): 155 to 256 s each on 16 vCPUs (AMD EPYC, Intel Xeon).", "r²SCAN+rVV10 relaxations in our DFT code, where the defect's forms at the wall's places differed, from each other's: 9 s on 16 vCPUs (Intel Xeon).", "r²SCAN+rVV10 elastic bands of one step of the wall, in our DFT code, with starts or steps proposed by the learned potential PET-MAD, 7 runs (216 atoms): 1,055 to 1,704 s each on 16 vCPUs (AMD EPYC).", "r²SCAN+rVV10 single points in our DFT code, with a search for lower electronic states, 2 runs (216 atoms): 460 to 5,526 s each on 16 vCPUs (AMD EPYC).", "r²SCAN relaxation of the unit cell in our DFT code, with starts or steps proposed by the learned potential PET-MAD, and its Berry phases (4 atoms): 22 s on 8 vCPUs (AMD EPYC).", "r²SCAN single points in our DFT code, with a search for lower electronic states, 2 runs (216 atoms): 243 to 4,404 s each on 16 vCPUs (AMD EPYC).", "PBEsol relaxation of the unit cell in our DFT code, with starts or steps proposed by the learned potential PET-MAD, and its Berry phases (4 atoms): 20 s on 8 vCPUs (AMD EPYC).", "PBEsol single points in our DFT code, with a search for lower electronic states, 2 runs (216 atoms): 197 to 3,585 s each on 16 vCPUs (AMD EPYC).", "LDA relaxation of the unit cell in our DFT code, with starts or steps proposed by the learned potential PET-MAD, and its Berry phases (4 atoms): 17 s on 8 vCPUs (AMD EPYC).", "LDA single points in our DFT code, with a search for lower electronic states, 2 runs (216 atoms): 183 to 3,479 s each on 16 vCPUs (AMD EPYC).", "HSE06 relaxation of the unit cell in our DFT code, with starts or steps proposed by the learned potential PET-MAD (4 atoms): 19 s on 8 vCPUs (AMD EPYC).", "HSE06 single points in our DFT code, with a search for lower electronic states, 2 runs (216 atoms): 102 to 526 s each on one H200."]}